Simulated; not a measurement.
{"property": "migration barrier of a dopant or an impurity", "host": "Ta", "host_structure": "bcc", "guest": "Mg", "defect": "Mg on a site of Ta, paired with a vacancy of Ta", "definition": "The highest point of the lowest path that was found on which the guest can travel without end in at least one direction, counted from the defect's lowest form (a form is a relaxed local minimum). As for diffusion in equilibrium, the path needn't pass through that form, though a guest that starts there has to get out of it first. Only paths on which the vacancy stays within 4.7 Å of the guest's site count, so the path has any way that the vacancy needs round the guest as well as their exchange. It leaves out the energy to form the vacancy.", "method": "Plane-wave PAW DFT in our DFT code, on the host's r²SCAN lattice, with the supercell fixed and all atoms free. Forms were relaxed from many starts and joined by climbing-image elastic bands, in r²SCAN at 420 eV, in 128 sites with 2×2×2 k-points. In all it took 10 relaxations and 14 bands in r²SCAN. r²SCAN's barrier is from single points on the deciding structures, at 520 eV with 4×4×4 k-points. It has no spin polarisation. There is no zero-point, thermal, spin–orbit or added dispersion term.", "known_errors": "r²SCAN missed 10 measured activation energies of solutes in Cu and Al by 0.23 eV on average (at worst 0.56 too low). No other host was checked. The search can miss a lower form or path. A second one, with other random starts and twice the effort, moved 3 of 97 barriers by over 0.1 eV. VASP, on the same structures, came within 0.02 eV of 18 r²SCAN barriers of closed-shell defects in hosts with a gap, on average, and 0.11 at worst.", "migration_barrier_eV": {"r2SCAN": 0.83}, "r2SCAN_barrier_is_for_travel": "in all three dimensions", "highest_hop_in_which_the_guest_moves": {"top_over_the_lowest_form_eV": {"r2SCAN": 0.56}, "top_over_its_own_lower_end_in_r2SCAN_as_relaxed_eV": 0.59}, "diffusion_by_thermal_vacancies": {"about": "The activation energy is the formation energy, less the binding (positive if they attract), plus the migration barrier, all in r²SCAN.", "r2SCAN_vacancy_formation_eV": 3.05, "r2SCAN_binding_of_the_lowest_pair_eV": 0.22, "r2SCAN_activation_energy_eV": 3.66}, "directions": {"about": "These are r²SCAN's as relaxed, and those by extent count from form A. Directions and planes are in the conventional cell, and stand for their equivalents, which together may span more dimensions than one path does. All but the lowest had a lighter search, and so are upper bounds.", "r2SCAN_barriers_by_extent_of_travel_eV": {"in all three dimensions": 0.84}}, "path": {"about": "Structures and energies here are r²SCAN's as relaxed, before the final single points, and energies count from form A. A letter stands for all of a form's copies by symmetry, and a hop may be taken either way. Up to five of the lowest forms are listed, with those on the path. Other atoms than those named may lie well off their sites.", "forms": {"A": {"r2SCAN_energy_eV": 0.0, "is": "Mg on a site of Ta, with a site of Ta empty 2.9 Å from its own. Nearest to the guest are 10 Ta at 2.92 to 3.17 Å and 3 Ta at 3.41 Å."}, "B": {"r2SCAN_energy_eV": 0.08, "is": "Mg on a site of Ta, with a site of Ta empty 3.3 Å from its own. Nearest to the guest are 8 Ta at 2.88 to 2.93 Å and 5 Ta at 3.20 to 3.28 Å."}, "C": {"r2SCAN_energy_eV": 0.2, "is": "Mg on a site of Ta, with a site of Ta empty 4.7 Å from its own. Nearest to the guest are 8 Ta at 2.93 to 2.96 Å and 6 Ta at 3.28 to 3.36 Å."}}, "hops": [{"hop": 1, "between": ["A", "C"], "largest_moves": "Ta by 2.5 Å", "r2SCAN_energies_along_it_eV": [0.0, 0.19, 0.65, 0.84, 0.64, 0.32, 0.2], "is_the_highest": true}, {"hop": 2, "between": ["A", "A"], "largest_moves": "Mg by 2.5 Å", "r2SCAN_energies_along_it_eV": [0.0, 0.15, 0.47, 0.59, 0.45, 0.16, 0.0]}], "a_sequence_of_hops_that_repeats": [1, 1, 2], "at_the_highest_saddle": "Nearest to the guest are 10 Ta at 2.88 to 3.19 Å and 4 Ta at 3.41 to 3.45 Å."}, "r2SCAN_as_relaxed_by_sites_in_the_supercell_eV": {"128": 0.84}, "structures": {"about": "The cells are the host's r²SCAN ones. The atoms are those within 4.5 Å of the guest, in Å from it, as r²SCAN relaxed them. The saddle needn't lie beside the lowest form.", "space_group": "Im-3m (229)", "conventional_cell_ang": [[3.305, 0.0, 0.0], [0.0, 3.305, 0.0], [0.0, 0.0, 3.305]], "supercell_ang": [[0.0, 13.219, 0.0], [13.219, 0.0, 0.0], [0.0, 0.0, -13.219]], "lowest_form": ["Mg 0.00 0.00 0.00", "Ta 1.59 -1.87 -1.59", "Ta 1.59 1.59 1.87", "Ta -1.87 1.59 -1.59", "Ta -1.75 -1.75 -1.59", "Ta 1.59 -1.75 1.75", "Ta -1.75 1.59 1.75", "Ta -1.76 -1.76 1.76", "Ta 3.17 -0.01 0.01", "Ta -0.01 -0.01 -3.17", "Ta -0.01 3.17 0.01", "Ta -0.09 -3.40 0.09", "Ta -0.10 -0.09 3.40", "Ta -3.40 -0.09 0.09", "Ta 3.14 3.14 0.03", "Ta 3.14 -0.03 -3.14", "Ta -0.03 3.14 -3.14"], "highest_saddle": ["Mg 0.00 0.00 0.00", "Ta 1.56 -1.85 -1.56", "Ta 1.57 1.59 1.89", "Ta -1.89 1.59 -1.57", "Ta -1.81 -1.78 -1.53", "Ta 1.53 -1.78 1.81", "Ta -1.78 1.59 1.78", "Ta -1.80 -1.75 1.80", "Ta -0.06 3.18 0.06", "Ta -0.21 -0.07 -3.18", "Ta 3.18 -0.07 0.21", "Ta -0.14 -3.41 0.14", "Ta 2.37 0.73 -2.37", "Ta -0.13 -0.08 3.45", "Ta -3.45 -0.08 0.12", "Ta -0.06 3.13 -3.10", "Ta 3.11 3.13 0.06"]}, "warnings_in_any_run_including_those_set_aside": {"cutoff_below_recommended": "The cutoff of 420 eV is below the recommended 500 eV.", "neb_end_point": "The last end point is at least 0.153 eV higher than another geometry on the same side of the energy maximum, so the barrier from this end point is underestimated."}, "run_times": ["a stretch of the search, which is many r²SCAN relaxations and elastic bands, in our DFT code, 2 runs (127 atoms): 3,174 to 7,147 s each on 32 vCPUs (AMD EPYC).", "r²SCAN single point, at the higher cutoff and on the finer mesh, in our DFT code, 6 runs (127 atoms): 461 to 620 s each on 16 vCPUs (AMD EPYC).", "r²SCAN relaxation and single point of a cell without the pair, in our DFT code, 3 runs (127 to 128 atoms): 562 to 767 s each on 16 vCPUs (AMD EPYC)."]}